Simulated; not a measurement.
{"formula": "Cs2HfI6", "space_group": "Fm-3m", "property": "Seebeck coefficient against doping and temperature", "of": {"carriers": "holes"}, "method": {"name": "Boltzmann equation at a constant relaxation time, on r²SCAN's bands with spin–orbit coupling and without rVV10", "program": "The DFT code and BoltzTraP2 26.3.1", "known_error": "In our only tests with gaps over 1 eV in r²SCAN, on three oxides and TiCoSb, whose gaps reach 2.2 eV, it fell short of all 14 measured coefficients, typically by a third."}, "notes": ["BoltzTraP2 interpolated the bands from 46 k-points that symmetry leaves distinct, and misses further points near the edges by about 1 meV.", "Each mass is that of one parabolic band with as many holes and the same conductivity or Seebeck coefficient.", "While one sign of carrier conducts, the coefficient depends on how the relaxation time changes with energy, and not on its length. The second set of values has scattering in proportion to the density of states, which in doped crystals missed measurements by more, nearly always falling short, and sometimes had the wrong sign.", "Doping only moves the Fermi level in the static crystal's bands, which is crude at 10²¹ per cm³. Phonon drag and polarons are left out, and whether the crystal can be so doped or so heated isn't calculated.", "The remaining notes are on the crystal's structure and ground state.", "The gap of a halide in r²SCAN+rVV10 is typically 25 to 35% too narrow, by our tests.", "With spin–orbit coupling a gap in r²SCAN+rVV10 is usually too narrow, so it needn't be nearer the real one than the gap without."], "structure": {"cell": {"a": 11.579}, "sites": [["Cs", "8c", 0.25, 0.25, 0.25], ["Hf", "4a", 0, 0, 0], ["I", "24e", 0.2456, 0, 0]], "relaxed_in": "r²SCAN+rVV10", "starting_structure": "a measured one from the Crystallography Open Database"}, "values": {"net_doping_per_cm3": [1e+18, 1e+19, 1e+20, 1e+21], "seebeck_coefficient_microvolt_per_K": {"300 K": [581, 385, 207, 96], "600 K": [713, 515, 322, 153], "900 K": [768, 570, 373, 185]}, "seebeck_coefficient_with_scattering_by_density_of_states_microvolt_per_K": {"300 K": [494, 298, 119, 32], "600 K": [610, 412, 222, 81], "900 K": [683, 485, 291, 122]}, "conductivity_over_relaxation_time_1e18_per_ohm_m_s": {"300 K": [0.026, 0.26, 2.5, 21], "600 K": [0.022, 0.22, 2.1, 19], "900 K": [0.018, 0.18, 1.8, 17]}, "fermi_level_below_the_valence_band_top_eV": {"300 K": [-0.1, -0.04, 0.03, 0.14], "600 K": [-0.28, -0.16, -0.04, 0.11], "900 K": [-0.49, -0.31, -0.13, 0.07]}, "conductivity_mass_in_electron_masses": {"300 K": [1.1, 1.1, 1.1, 1.4], "600 K": [1.3, 1.3, 1.3, 1.5], "900 K": [1.5, 1.5, 1.6, 1.7]}, "seebeck_mass_in_electron_masses": {"300 K": [2.0, 2.0, 2.2, 3.4], "600 K": [2.7, 2.7, 2.8, 3.1], "900 K": [2.8, 2.8, 2.8, 2.8]}, "highest_power_factor_over_relaxation_time_1e10_W_per_m_K2_s": {"300 K": 19, "600 K": 45, "900 K": 57}, "doping_at_that_power_factor_per_cm3": {"300 K": 1e+21, "600 K": 1e+21, "900 K": 1e+21}, "seebeck_coefficient_at_that_power_factor_microvolt_per_K": {"300 K": 96, "600 K": 153, "900 K": 185}, "with_a_coefficient_of_at_least_100_microvolt_per_K": {"highest_power_factor_over_relaxation_time_1e10_W_per_m_K2_s": {"300 K": 19}, "doping_at_that_power_factor_per_cm3": {"300 K": 9e+20}, "seebeck_coefficient_at_that_power_factor_microvolt_per_K": {"300 K": 100}}, "gap_of_these_bands_eV": 2.2}, "ground_state": {"method": "r²SCAN+rVV10", "program": "dft", "energy_above_hull_meV_per_atom": 0, "magnetic_order": "none"}, "notes_on_the_results": {"notes": ["The bands have a gap of 2.20 eV, against a gap of 2.43 eV without spin–orbit coupling.", "Within 0.3 eV of their top, the valence bands have maxima at Γ (one valley, shared by 2 bands) and at Γ (one valley, shared by 2 bands, 0.06 eV lower).", "The highest power factor is sought among the dopings of 10¹⁷ to 10²¹ per cm³ that give the coefficient the carriers' own sign, and leave the Fermi level within 0.5 eV of the gap. At 300, 600 and 900 K it is still rising at one of those limits. At 300 K its coefficient is under 100 μV/K in size, so the carriers' own conduction of heat would leave a poor thermoelectric."]}, "run_times": {"this_property": ["r²SCAN single point, 2 runs (9 atoms): 8 s (3×3×3 k-mesh) and 10 s (5×5×5 k-mesh) on 4 vCPUs (AMD EPYC).", "r²SCAN single point with band energies, 2 runs (9 atoms, 3×3×3 k-mesh): 11 s (bands at 22 k-points) and 11 s (bands at 15 k-points) on 4 vCPUs (AMD EPYC).", "r²SCAN+SOC single point with band energies, 2 runs (9 atoms, 3×3×3 k-mesh): 11 s (bands at 10 k-points) and 35 s (bands at 53 k-points) on 16 vCPUs (AMD EPYC).", "r²SCAN+SOC single point with band energies (9 atoms, 3×3×3 k-mesh, bands at 7 k-points): 17 s on 4 vCPUs (AMD EPYC).", "BoltzTraP2, band interpolation and Boltzmann transport (9 atoms, 11 bands, 46 irreducible k-points): 5 s on 4 vCPUs (AMD EPYC).", "BoltzTraP2, band interpolation and search for valleys (9 atoms, 11 bands, 46 irreducible k-points): 2 s on 4 vCPUs (AMD EPYC).", "Together these used 17 vCPU-minutes."]}}